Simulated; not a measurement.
{"formula": "Ca2Ta2O7", "space_group": "Cmcm", "property": "spin–orbit splittings at the band edges", "method": {"name": "r²SCAN with spin–orbit coupling", "program": "dft", "known_error": "In our tests on 11 semiconductors with no atom heavier than tellurium, r²SCAN's split-off energies were typically 5% under the measured ones (in Carrier and Wei, arXiv:cond-mat/0403409), while its gaps are usually too narrow, and its spin splittings have had only one test against measurement (Sakano et al., arXiv:1205.3005)."}, "notes": ["The bands, and so the gap, were made self-consistent with spin–orbit coupling, with no atom moved.", "The crystal has an inversion, which with time reversal keeps every level twofold, so no band's spins are split.", "Coordinates of k are in the reciprocal axes of the conventional cell.", "The remaining notes are on the crystal's structure and ground state.", "In a wide-gap oxide of Ti, V, Nb, Ta, Mo or W, the gap in r²SCAN is typically 0 to 15% below the measured edge of absorption, by our tests."], "caution": "The crystal's structure or ground state is in some doubt; see the notes after the results.", "values": {"r²SCAN_gap_without_the_coupling_eV": 3.42, "r²SCAN_gap_with_the_coupling_eV": 3.39, "valence_top_at": "near k = (0.36, 0.03, 0)", "conduction_bottom_at": "Γ", "valence_spin_splitting_meV": 0, "valence_spin_splitting_coefficient_α_eV_Å": 0, "conduction_spin_splitting_meV": 0, "conduction_spin_splitting_coefficient_α_eV_Å": 0}, "structure": {"cell": {"a": 3.892, "b": 27.05, "c": 5.585}, "sites": [["Ca", "4c", 0, 0.2808, 0.25], ["Ca", "4c", 0, 0.5566, 0.25], ["Ta", "4c", 0, 0.1603, 0.25], ["Ta", "4c", 0, 0.9457, 0.25], ["O", "4a", 0, 0, 0], ["O", "4c", 0, 0.454, 0.25], ["O", "4c", 0, 0.6485, 0.25], ["O", "8f", 0, 0.099, 0.0142], ["O", "8f", 0, 0.2079, 0.0048]], "relaxed_in": "r²SCAN", "starting_structure": "a guess, made by putting other elements into another crystal's structure, and relaxing or resizing it with learned potentials"}, "ground_state": {"method": "r²SCAN", "program": "dft", "energy_above_hull_meV_per_atom": 36, "magnetic_order": "none"}, "notes_on_the_results": {"notes": ["Without the coupling, neither edge is a threefold level that lies clear of the other bands, so no split-off energy is given.", "The remaining notes are on the crystal's structure and ground state.", "The crystal lies 36 meV per atom above another structure of this formula, one built by analogy with a form of Ca₂Nb₂O₇, in space group P2_1.", "Another structure of this formula, a measured one (COD 1001177) in space group Fd-3m, lies 21 meV per atom below the crystal."]}, "run_times": {"this_property": ["r²SCAN+SOC single point with band energies (22 atoms, 40 k-points, with a search for the band edges over many further k-points): 25 s on 16 vCPUs (AMD EPYC)."]}}